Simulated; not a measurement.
{"formula": "CeNiPN", "space_group": "P4/nmm", "property": "relaxed structure and formation energy", "method": {"name": "r²SCAN", "program": "dft", "known_error": "On compounds other than oxides and halides in our tests, it missed measured formation enthalpies by 0.06 eV per atom and volumes by 1.6% on average. Its competing phases and elements may have used any of our builds. Put on one zero, their energies agreed within 0.13 meV per atom in nine of ten, but about one magnetic run in fifty ended in another state."}, "notes": ["A learned potential took the relaxation's first steps, and DFT finished it. No distortion of lower symmetry was looked for, except any that an order of spins or orbitals brings, so the crystal may be unstable against one.", "The hull is built from a list of measured and predicted phases of these elements, in the same method. Most of those were relaxed by a learned potential and then loosely by DFT, which in a few left the potential's cell as it was.", "In our tests the cohesive energies of 22 transition metals missed by 0.4 eV per atom on average, and a compound carries its elements' errors in proportion.", "The states at the Fermi level are averaged over about 0.1 eV.", "Our list of phases has no other structure of this formula, so none was compared.", "r²SCAN leaves the 4f electron of trivalent Ce at the Fermi level, which can make an insulator a metal. A partly filled 4f shell has several states in r²SCAN, and a calculation can end in one that is up to 0.1 eV per atom above the lowest.", "r²SCAN can give a metal moments that are too large, or that the real one lacks, and can choose the wrong order.", "The moment on Ce is the spin alone, without the orbital moment, which opposes the spin and is usually larger."], "structure": {"origin_choice": 2, "cell": {"a": 3.756, "c": 7.944}, "sites": [["Ce", "2c", 0.25, 0.25, 0.3303], ["Ni", "2a", 0.75, 0.25, 0], ["P", "2c", 0.25, 0.25, 0.8504], ["N", "2c", 0.25, 0.25, 0.6335]], "relaxed_in": "r²SCAN", "before_relaxation": {"source": "a calculated one from the Alexandria database", "space_group": "P4/nmm", "origin_choice": 2, "cell": {"a": 3.751, "c": 7.921}, "sites": [["Ce", "2c", 0.25, 0.25, 0.3333], ["Ni", "2a", 0.75, 0.25, 0], ["P", "2c", 0.25, 0.25, 0.8484], ["N", "2c", 0.25, 0.25, 0.6311]]}}, "values": {"formation_energy_eV_per_atom": -1.301, "energy_above_hull_meV_per_atom": 0, "cohesive_energy_eV_per_atom": 5.5, "band_gap_eV": 0.0, "states_at_fermi_level_per_eV_per_atom": 0.45, "unenhanced_sommerfeld_coefficient_mJ_per_K2_per_mol_of_atoms": 1.05, "density_g_per_cm3": 7.22, "volume_Å3_per_atom": 14.01, "magnetic_order": "antiferromagnetic", "kind_of_order_is_decided_in_this_method": true, "net_moment_μB_per_formula_unit": 0.0, "dimensions_of_bonding": 3, "is_polar": false, "nearest_neighbours_Å": {"P–N": 1.72, "Ni–P": 2.22, "Ce–N": 2.41}, "neighbours": {"Ce": "5 N (1 at 2.41 and 4 at 2.67 Å), 4 P at 3.02 Å, 4 Ni at 3.23 Å and 8 Ce (4 at 3.76 and 4 at 3.79 Å) [1 more P at 3.81 Å]", "Ni": "4 P at 2.22 Å, 4 Ni at 2.66 Å and 4 Ce at 3.23 Å [NiP₄ tetrahedron, angles 107 to 115°]", "P": "1 N at 1.72 Å, 4 Ni at 2.22 Å and 4 Ce at 3.02 Å", "N": "1 P at 1.72 Å and 5 Ce (1 at 2.41 and 4 at 2.67 Å)"}, "lowest_mixture_of_other_formulas": [{"formula": "CeNi2P2", "space_group": "Pnma", "share_of_atoms": 0.417, "formation_energy_eV_per_atom": -1.102, "structure_is_by_analogy": true}, {"formula": "Ce3PN5", "space_group": "I4/mcm", "share_of_atoms": 0.375, "formation_energy_eV_per_atom": -1.544, "structure_is_from": "Alexandria"}, {"formula": "CeNi2PN", "space_group": "Cmcm", "share_of_atoms": 0.208, "formation_energy_eV_per_atom": -1.082, "structure_is_from": "Alexandria"}], "energy_above_that_mixture_meV_per_atom": -38}, "notes_on_the_results": {"notes": ["Through its 5 N, Ce shares edges with 8 Ce, and corners with 4 Ce (Ce–N–Ce 168°). That count leaves out Ni and P.", "The formation energy is relative to fcc Ce, ferromagnetic fcc Ni, black P (measured enthalpies usually start from red P or else from white P, which lies higher) and N₂ molecules.", "The relaxed crystal is itself among the listed phases, one from Alexandria."]}, "run_times": {"relaxation_and_ground_state": ["The learned potential PET-OMat, first guess at the structure, which DFT may not use (8 atoms): 7 s on 4 vCPUs (Intel Xeon).", "r²SCAN single point, 4 runs (8 atoms): from 11 s (72 k-points, spin-polarised) to 39 s (800 k-points, spin-polarised) on 4 vCPUs (Intel Xeon), summing to 82 s.", "r²SCAN single point, 2 runs (16 atoms, spin-polarised): 25 s (192 k-points, light settings) and 39 s (400 k-points) on 16 vCPUs (Intel Xeon).", "r²SCAN relaxation (8 atoms, 384 k-points, spin-polarised, 9 steps): 85 s on 16 vCPUs (Intel Xeon).", "r²SCAN single point, 7 runs (spin-polarised): from 52 s (8 atoms, 300 k-points, light settings) to 2.7 min (8 atoms, 784 k-points) on 4 vCPUs (Intel Xeon), summing to 11 min.", "r²SCAN single point (16 atoms, 150 k-points, spin-polarised, light settings): 22 s on 16 vCPUs (Intel Xeon).", "r²SCAN single point with band energies (16 atoms, 400 k-points, bands at 290 k-points, spin-polarised): 54 s on 16 vCPUs (Intel Xeon).", "Together these used 1.8 vCPU-hours."]}}